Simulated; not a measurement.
{"formula": "Fe6O7F5", "space_group": "C2", "property": "lattice thermal conductivity", "of": {"temperature_K": 300}, "method": {"name": "the phonons' Boltzmann equation with three-phonon, four-phonon and isotope scattering but none by spins, and wave-like tunnelling between branches, on forces from r²SCAN+U", "program": "The DFT code, phono3py 4.13 and FourPhonon 1.3, with our own scripts for the force constants", "known_error": "In our test of r²SCAN near 300 K on 44 crystals that are bonded in three dimensions, it lay typically 13% above single crystals' measured values and 50% above polycrystals', and one in ten was off by a factor of 2. None of those was a metal or a magnet, or held hydrogen."}, "notes": ["The crystal is taken as perfectly ordered, and any mixing of its elements on one kind of site, as in a solid solution, would usually lower the conductivity, and greatly if their masses differ widely.", "The conductivity is a mean over directions, for the perfect lattice as it is at 0 K, whether or not that survives to this temperature.", "The force constants were fitted to the forces in 142 randomly displaced supercells, with Born charges found by perturbation theory with PBEsol+U, on the crystal as relaxed in that, with a U of 3.5 eV on Fe.", "The forces are those of the ferrimagnetic state that was calculated, at 0 K. Heat that the spins carry is left out, and so is their scattering of phonons. That scattering would lower the lattice's part, above all where the spins are disordered. In our test at 300 K, MnF₂, MnO and MnTe, and NiO and Fe₂O₃ with a U, came out at 0.7 to 1.4 times their measured conductivities, but Cr₂O₃ at 3.4 times.", "The strongest bonds set the cubic forces' share, which says little of a loosely held atom.", "The carriers' medians are weighted by the heat that each mode carries, and that of the free path needn't be the product of the other two. These medians follow whichever modes still carry the heat, so more scattering can raise them.", "The carriers' speed along a direction is only its part that way, and the figures that name no direction are of the mean.", "Branches are counted from the lowest at each wavevector.", "The phonons' mesh has 350 wavevectors, and a listed mode's share of the heat is that of all its equivalent wavevectors together. The modes nearest Γ also stand for the longer waves that the mesh misses, so their shares, and those of the lowest frequencies, depend on the mesh.", "Tunnelling between branches is in the conductivity, and is left out of the shares of the heat and of the medians.", "An element's sites are numbered in the order in which the structure lists them.", "The heat capacity and the diffusivity too are the vibrations' alone.", "Wavevectors q are in the reciprocal axes of the conventional cell.", "The remaining notes are on the crystal's structure and ground state.", "In our tests on oxides, the gap in r²SCAN with a U missed measured ones by 0.5 eV on average, and was about as often too wide as too narrow.", "r²SCAN+U can choose the wrong magnetic order, or give one to a crystal that really has none."], "structure": {"cell": {"a": 9.09, "b": 6.402, "c": 7.495, "beta": 115.72}, "sites": [["Fe", "2a", 0, 0, 0], ["Fe", "2b", 0, 0.0325, 0.5], ["Fe", "4c", 0.1599, 0.5352, 0.6804], ["Fe", "4c", 0.1893, 0.539, 0.1497], ["O", "2a", 0, 0.7109, 0], ["O", "4c", 0.1515, 0.228, 0.6583], ["O", "4c", 0.1524, 0.8397, 0.6598], ["O", "4c", 0.227, 0.0282, 0.0395], ["F", "2a", 0, 0.3232, 0], ["F", "4c", 0.074, 0.5312, 0.3737], ["F", "4c", 0.1082, 0.0323, 0.2992]], "relaxed_in": "r²SCAN+U (U = 2.5 eV on Fe)", "starting_structure": "a calculated one from the Materials Project"}, "values": {"conductivity_W_per_m_K": 6.3, "conductivity_by_axis_W_per_m_K": {"a": 5.4, "b": 7.5, "c": 4.2}, "principal_conductivities_W_per_m_K": [3.5, 7.5, 8.0], "isotopically_pure_conductivity_W_per_m_K": 6.3, "conductivity_in_100_nm_grains_W_per_m_K": 4.6, "conductivity_by_axis_within_one_100_nm_grain_W_per_m_K": {"a": 3.9, "b": 5.3, "c": 3.2}, "frequency_below_which_heat_is_carried_in_100_nm_grains_cm-1": {"50%": 95, "90%": 251}, "percent_of_heat_by_the_lowest_three_branches_in_100_nm_grains": 62, "lattice_thermal_diffusivity_mm2_per_s": 2.1, "isochoric_heat_capacity_MJ_per_m3_K": 3.0, "heat_carriers": {"median_free_path_nm": 24, "median_speed_km_per_s": 3.5, "median_lifetime_ps": 6.2, "percent_of_heat_capacity_that_carries_half_the_heat": 0.79}, "heat_carriers_along_the_best_direction": {"median_speed_km_per_s": 3.0, "median_lifetime_ps": 6.2, "percent_of_heat_capacity_that_carries_half_the_heat": 0.44}, "heat_carriers_along_the_worst_direction": {"median_speed_km_per_s": 2.0, "median_lifetime_ps": 5.1, "percent_of_heat_capacity_that_carries_half_the_heat": 0.47}, "frequency_below_which_heat_is_carried_cm-1": {"50%": 77, "90%": 205}, "percent_of_heat_by_frequency_cm-1": {"0 to 50": 22, "50 to 100": 43, "100 to 150": 17, "150 to 200": 8, "200 to 250": 3, "250 to 300": 3, "over 300": 4}, "percent_of_heat_by_branch": {"1": 24, "2": 27, "3": 21, "4": 3, "5": 2, "6": 3, "7 to 54": 20}, "modes_that_carry_the_most_heat": [{"branch": 3, "at": "q = (1/5, 0, 0)", "equivalent_wavevectors": 2, "frequency_cm-1": 65, "speed_km_per_s": 8.0, "lifetime_ps": 16, "percent_of_heat": 3.7}, {"branch": 2, "at": "q = (0, 1/7, 0)", "equivalent_wavevectors": 2, "frequency_cm-1": 30, "speed_km_per_s": 4.0, "lifetime_ps": 59, "percent_of_heat": 3.2}, {"branch": 1, "at": "q = (0, 1/7, 0)", "equivalent_wavevectors": 2, "frequency_cm-1": 19, "speed_km_per_s": 2.6, "lifetime_ps": 140, "percent_of_heat": 3.2}, {"branch": 3, "at": "q = (1/5, 1/7, 0)", "equivalent_wavevectors": 4, "frequency_cm-1": 84, "speed_km_per_s": 7.4, "lifetime_ps": 8.6, "percent_of_heat": 3.0}, {"branch": 2, "at": "q = (1/5, 0, 0)", "equivalent_wavevectors": 2, "frequency_cm-1": 31, "speed_km_per_s": 3.9, "lifetime_ps": 51, "percent_of_heat": 2.9}, {"branch": 3, "at": "q = (0, 1/7, 0)", "equivalent_wavevectors": 2, "frequency_cm-1": 63, "speed_km_per_s": 8.2, "lifetime_ps": 12, "percent_of_heat": 2.7}, {"branch": 3, "at": "q = (1/5, 1/7, −1/5)", "equivalent_wavevectors": 4, "frequency_cm-1": 70, "speed_km_per_s": 6.8, "lifetime_ps": 8.1, "percent_of_heat": 2.5}, {"branch": 3, "at": "q = (0, 0, 1/5)", "equivalent_wavevectors": 2, "frequency_cm-1": 75, "speed_km_per_s": 7.6, "lifetime_ps": 8.8, "percent_of_heat": 2.1}], "heat_capacity_weighted_anharmonic_linewidth_percent_of_frequency": 2.1, "cubic_forces_at_classical_thermal_displacements_percent_of_harmonic": 16, "four_phonon_percent_of_heat_carrying_phonons_scattering": 8, "tunnelling_percent_of_conductivity": 11}, "ground_state": {"method": "r²SCAN+U", "program": "dft", "energy_above_hull_meV_per_atom": 48, "magnetic_order": "ferrimagnetic"}, "notes_on_the_results": {"notes": ["The direction of the lowest principal value lies 24° from c.", "The conductivity would be 8% higher without four-phonon scattering, and unchanged in the relaxation-time approximation.", "Our own correction for the longest sound waves, which phono3py's mesh samples poorly, gives 14% of the conductivity.", "The grains' walls are taken to scatter every phonon. The conductivity in grains includes 0.68 W/(m K) of tunnelling, which was calculated again with the walls' scattering added to the modes' widths. The values by axis within one grain include tunnelling.", "Tunnelling isn't calculated again for the mean values without four-phonon scattering and with one isotope of each element, but is held at 0.68 W/(m K).", "By the fitted force constants, the lowest optical mode at Γ is 98 cm⁻¹, with 56% of its kinetic energy on F (27% on F3 and 17% on F1) and 38% on O (11% on O2 and 11% on O4); and the lowest mode of the waves that double the cell, at q = (0, 0, 1/2), is 77 cm⁻¹, moving the atoms mostly along b, with 69% of its kinetic energy on Fe (33% on Fe3 and 19% on Fe4), 16% on F (10% on F2) and 15% on O. A mode can be low because its atoms are heavy, so these shares needn't show which atom is held most loosely.", "A separate calculation of its harmonic spectrum, by frozen waves, found no imaginary mode at its own wavevectors."]}, "run_times": {"this_property": ["Drawing of randomly displaced supercells: 5 s on 4 vCPUs (AMD EPYC).", "r²SCAN+U single point, 146 runs (spin-polarised): from 14 s (54 atoms, 9 k-points) to 2.6 min (90 atoms, 12 k-points) on 16 vCPUs, summing to 2.5 h.", "PBEsol+U single point, 4 runs (18 atoms, spin-polarised): from 14 s (36 k-points, light settings) to 26 s (48 k-points) on 4 vCPUs (Intel Xeon), summing to 82 s.", "PBEsol+U single point, 2 runs (18 atoms, spin-polarised): 32 s (192 k-points) and 46 s (256 k-points) on 16 vCPUs (Intel Xeon).", "PBEsol+U search for the lowest filling of the orbitals, 2 runs (18 atoms, 16 k-points, spin-polarised, light settings): 15 to 25 s each on 4 vCPUs (Intel Xeon).", "PBEsol+U relaxation (18 atoms, 100 k-points, spin-polarised, 6 steps): 26 s on 16 vCPUs (Intel Xeon).", "PBEsol+U single point with band energies, 3 runs (18 atoms, 192 k-points, spin-polarised): from 31 s (bands at 17 k-points) to 62 s (bands at 186 k-points) on 16 vCPUs (Intel Xeon), summing to 2.2 min.", "PBEsol+U DFPT permittivity and Born charges with their ground state (18 atoms, 128 k-points, 490-point k-mesh for the density and further k-points of its own for the field's response, spin-polarised): 3.5 min on 32 vCPUs (Intel Xeon).", "phono3py and FourPhonon, phonon Boltzmann transport with three-phonon scattering and randomly sampled four-phonon processes, after a fit of force constants to given forces (18 atoms, 350 three-phonon q-points): 11 min on 16 vCPUs (AMD EPYC).", "Together these used 47 vCPU-hours."]}}